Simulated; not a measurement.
{"material": "amorphous Hf₀.₆Ta₀.₄O₁.₆N₀.₄ on 4H-SiC", "family": "amorphous insulators on GaN and silicon carbide", "design": {"channel": "4H-SiC", "host": "Hf", "guest": "Ta", "share": 0.4, "nitrogen": 0.2}, "what": "one periodic stack of amorphous Hf₀.₆Ta₀.₄O₁.₆N₀.₄ and 4H-SiC(0001), with two interfaces", "formula": "Hf19Ta13C120H24N15O60Si120", "method": "Quenched from the melt with the learned potential PET-MAD, and partly relaxed in r²SCAN with the channel's inner planes held. The barriers use this stack's line-up, HSE06 edges for the channel, and dielectric-dependent PBE0 edges for the vibrating glass. The channel is two mirrored halves, whose backs are capped with hydrogen and face each other across a gap.", "check_against_measurements": {"summary": "Barriers for holes were compared with 18 photoemission values from three groups, mostly of simple oxides on GaN. A change of insulator within one group's values was 0.63 eV off, against 1.03 eV for predicting no change, but among the metal oxides alone it was hardly better than predicting no change. Barriers for electrons failed the same check (1.6 eV off, no better than no change), and oxynitrides, the interface's own dipole and the other properties are unchecked.", "properties": {"barrier for holes": {"bar": "missed, with an error in a change of 0.63 eV, where 0.5 was allowed and predicting no change gives 1.03", "least_change_taken_as_resolved": "0.65 eV"}}, "failed": {"barrier for electrons": "an error in a change of 1.63 eV, against a bar of 0.50 and 1.60 for predicting no change"}}, "known_limit": "Against 12 measured cases on GaN and SiC, ten of this method's conduction edges were within about 0.8 eV, as often high as low. MgO's was about 3 eV too low, and that of an oxide of Al and Ti 1.5 eV too high. So a change in the barrier for electrons between insulators was no better than predicting none.", "caveats": ["By our own rule, a cell is partly crystallised if its cations' strongest Bragg peak is over half a perfect crystal's. Glassy ones have 0.15 to 0.4 of it, and some lie between.", "The hybrid's gaps of these glasses can miss those of real films by about 2 eV either way. Silica's is 9.9 eV against a measured 8.9 (Afanas'ev and Stesmans, 2000), and MgO's barriers on GaN are 2.3 eV for holes and 0.1 for electrons, against a measured 1.2 and 2.8 (Supardan and colleagues, 2019)."], "against_photoemission": "This very pair wasn't compared. In the check's HfO₂ on 4H-SiC, the insulator's conduction edge over the channel's valence edge is 0.23 eV above one group's measured value, and the barrier for holes is 0.57 eV above one group's measured value. Nitrogen moves the valence edge, and this design may miss by another amount.", "quench_ps": 13.8, "partly_crystallised": false, "strongest_bragg_peak_of_the_cations": 0.446, "barriers_ev": {"electrons": -0.029, "holes": 1.307}, "r2scan_gap_at_one_k_point_ev": 2.46, "largest_force_left_ev_angstrom": 0.123, "structure_from_learned_potential": {"lattice_angstrom": [[9.228, 5.328, 0.0], [-9.228, 5.328, 0.0], [0.0, 0.0, 43.65]], "sites_fractional": [["Si", 0.9969, 0.5012, 0.6282], ["Si", 0.167, 0.8346, 0.628], ["Si", 0.9969, 0.9951, 0.627], ["Si", 0.1604, 0.3301, 0.6277], ["Si", 0.3305, 0.6708, 0.6282], ["Si", 0.3313, 0.1713, 0.6285], ["Si", 0.4919, 0.5011, 0.6285], ["Si", 0.6624, 0.8326, 0.6265], ["Si", 0.4978, 0.0051, 0.6286], ["Si", 0.6639, 0.3345, 0.6271], ["Si", 0.8308, 0.6666, 0.627], ["Si", 0.8328, 0.1698, 0.629], ["C", 0.1643, 0.6675, 0.6138], ["C", 0.3316, 0.0041, 0.6139], ["C", 0.1635, 0.1652, 0.6135], ["C", 0.3268, 0.5009, 0.6138], ["C", 0.4972, 0.8369, 0.6136], ["C", 0.4972, 0.3365, 0.6138], ["C", 0.6624, 0.6652, 0.6135], ["C", 0.8311, 0.0004, 0.6139], ["C", 0.6653, 0.1677, 0.6138], ["C", 0.8307, 0.5004, 0.6133], ["C", 0.9993, 0.8313, 0.6132], ["C", 0.9979, 0.3349, 0.6135], ["Si", 0.1663, 0.6665, 0.5703], ["Si", 0.3331, 0.001, 0.5704], ["Si", 0.1663, 0.1664, 0.5702], ["Si", 0.3319, 0.5002, 0.5704], ["Si", 0.4994, 0.8342, 0.5702], ["Si", 0.4994, 0.3339, 0.5703], ["Si", 0.6657, 0.6659, 0.5701], ["Si", 0.8329, 0.0004, 0.5704], ["Si", 0.6664, 0.1665, 0.5704], ["Si", 0.8329, 0.4999, 0.5701], ["Si", 0.0002, 0.8329, 0.57], ["Si", 0.9997, 0.3337, 0.5703], ["C", 0.1667, 0.5, 0.5558], ["C", 0.3333, 0.8333, 0.5558], ["C", 0.1667, 1.0, 0.5558], ["C", 0.3333, 0.3333, 0.5558], ["C", 0.5, 0.6667, 0.5558], ["C", 0.5, 0.1667, 0.5558], ["C", 0.6667, 0.5, 0.5558], ["C", 0.8333, 0.8333, 0.5558], ["C", 0.6667, 1.0, 0.5558], ["C", 0.8333, 0.3333, 0.5558], ["C", 0.0, 0.6667, 0.5558], ["C", 0.0, 0.1667, 0.5558], ["Si", 0.1667, 0.5, 0.5125], ["Si", 0.3333, 0.8333, 0.5125], ["Si", 0.1667, 1.0, 0.5125], ["Si", 0.3333, 0.3333, 0.5125], ["Si", 0.5, 0.6667, 0.5125], ["Si", 0.5, 0.1667, 0.5125], ["Si", 0.6667, 0.5, 0.5125], ["Si", 0.8333, 0.8333, 0.5125], ["Si", 0.6667, 1.0, 0.5125], ["Si", 0.8333, 0.3333, 0.5125], ["Si", 0.0, 0.6667, 0.5125], ["Si", 0.0, 0.1667, 0.5125], ["C", 0.1667, 0.6667, 0.498], ["C", 0.3333, 0.0, 0.498], ["C", 0.1667, 0.1667, 0.498], ["C", 0.3333, 0.5, 0.498], ["C", 0.5, 0.8333, 0.498], ["C", 0.5, 0.3333, 0.498], ["C", 0.6667, 0.6667, 0.498], ["C", 0.8333, 0.0, 0.498], ["C", 0.6667, 0.1667, 0.498], ["C", 0.8333, 0.5, 0.498], ["C", 0.0, 0.8333, 0.498], ["C", 0.0, 0.3333, 0.498], ["Si", 0.1667, 0.6667, 0.4548], ["Si", 0.3333, 0.0, 0.4548], ["Si", 0.1667, 0.1667, 0.4548], ["Si", 0.3333, 0.5, 0.4548], ["Si", 0.5, 0.8333, 0.4548], ["Si", 0.5, 0.3333, 0.4548], ["Si", 0.6667, 0.6667, 0.4548], ["Si", 0.8333, 0.0, 0.4548], ["Si", 0.6667, 0.1667, 0.4548], ["Si", 0.8333, 0.5, 0.4548], ["Si", 0.0, 0.8333, 0.4548], ["Si", 0.0, 0.3333, 0.4548], ["C", 1.0, 0.5, 0.4405], ["C", 0.1667, 0.8333, 0.4405], ["C", 0.0, 0.0, 0.4405], ["C", 0.1667, 0.3333, 0.4405], ["C", 0.3333, 0.6667, 0.4405], ["C", 0.3333, 0.1667, 0.4405], ["C", 0.5, 0.5, 0.4405], ["C", 0.6667, 0.8333, 0.4405], ["C", 0.5, 1.0, 0.4405], ["C", 0.6667, 0.3333, 0.4405], ["C", 0.8333, 0.6667, 0.4405], ["C", 0.8333, 0.1667, 0.4405], ["Si", 1.0, 0.5, 0.3971], ["Si", 0.1667, 0.8333, 0.3971], ["Si", 0.0, 0.0, 0.3971], ["Si", 0.1667, 0.3333, 0.3971], ["Si", 0.3333, 0.6667, 0.3971], ["Si", 0.3333, 0.1667, 0.3971], ["Si", 0.5, 0.5, 0.3971], ["Si", 0.6667, 0.8333, 0.3971], ["Si", 0.5, 1.0, 0.3971], ["Si", 0.6667, 0.3333, 0.3971], ["Si", 0.8333, 0.6667, 0.3971], ["Si", 0.8333, 0.1667, 0.3971], ["C", 0.1667, 0.6667, 0.3826], ["C", 0.3333, 0.0, 0.3826], ["C", 0.1667, 0.1667, 0.3826], ["C", 0.3333, 0.5, 0.3826], ["C", 0.5, 0.8333, 0.3826], ["C", 0.5, 0.3333, 0.3826], ["C", 0.6667, 0.6667, 0.3826], ["C", 0.8333, 0.0, 0.3826], ["C", 0.6667, 0.1667, 0.3826], ["C", 0.8333, 0.5, 0.3826], ["C", 0.0, 0.8333, 0.3826], ["C", 0.0, 0.3333, 0.3826], ["H", 0.1667, 0.6667, 0.3581], ["H", 0.3333, 0.0, 0.3581], ["H", 0.1667, 0.1667, 0.3581], ["H", 0.3333, 0.5, 0.3581], ["H", 0.5, 0.8333, 0.3581], ["H", 0.5, 0.3333, 0.3581], ["H", 0.6667, 0.6667, 0.3581], ["H", 0.8333, 0.0, 0.3581], ["H", 0.6667, 0.1667, 0.3581], ["H", 0.8333, 0.5, 0.3581], ["H", 0.0, 0.8333, 0.3581], ["H", 0.0, 0.3333, 0.3581], ["Si", 0.0027, 0.5002, 0.0014], ["Si", 0.1689, 0.8339, 1.0], ["Si", 0.0022, 0.0004, 0.9994], ["Si", 0.1706, 0.3363, 0.9987], ["Si", 0.3384, 0.6691, 0.0012], ["Si", 0.3342, 0.1646, 1.0], ["Si", 0.5048, 0.5015, 0.0008], ["Si", 0.669, 0.834, 0.0003], ["Si", 0.5038, 0.9999, 0.9995], ["Si", 0.6708, 0.3348, 0.9998], ["Si", 0.8367, 0.6672, 0.9992], ["Si", 0.8376, 0.1692, 0.9991], ["C", 0.17, 0.668, 0.0144], ["C", 0.3362, 0.0001, 0.014], ["C", 0.1683, 0.1675, 0.0137], ["C", 0.3366, 0.5012, 0.0144], ["C", 0.5037, 0.8343, 0.015], ["C", 0.5014, 0.3319, 0.014], ["C", 0.671, 0.6682, 0.0142], ["C", 0.8361, 0.001, 0.0137], ["C", 0.6699, 0.1675, 0.0137], ["C", 0.8364, 0.502, 0.0146], ["C", 0.0017, 0.8342, 0.0139], ["C", 0.0038, 0.3343, 0.0145], ["Si", 0.1672, 0.667, 0.0578], ["Si", 0.3339, 0.0002, 0.0575], ["Si", 0.1667, 0.1668, 0.0573], ["Si", 0.3336, 0.5, 0.0577], ["Si", 0.5007, 0.8336, 0.0579], ["Si", 0.5, 0.3327, 0.0575], ["Si", 0.6676, 0.6671, 0.0576], ["Si", 0.8339, 0.0003, 0.0574], ["Si", 0.6673, 0.1668, 0.0572], ["Si", 0.8337, 0.5005, 0.0577], ["Si", 0.0, 0.8335, 0.0574], ["Si", 0.0006, 0.3332, 0.0576], ["C", 0.1667, 0.5, 0.072], ["C", 0.3333, 0.8333, 0.072], ["C", 0.1667, 1.0, 0.072], ["C", 0.3333, 0.3333, 0.072], ["C", 0.5, 0.6667, 0.072], ["C", 0.5, 0.1667, 0.072], ["C", 0.6667, 0.5, 0.072], ["C", 0.8333, 0.8333, 0.072], ["C", 0.6667, 1.0, 0.072], ["C", 0.8333, 0.3333, 0.072], ["C", 0.0, 0.6667, 0.072], ["C", 0.0, 0.1667, 0.072], ["Si", 0.1667, 0.5, 0.1154], ["Si", 0.3333, 0.8333, 0.1154], ["Si", 0.1667, 1.0, 0.1154], ["Si", 0.3333, 0.3333, 0.1154], ["Si", 0.5, 0.6667, 0.1154], ["Si", 0.5, 0.1667, 0.1154], ["Si", 0.6667, 0.5, 0.1154], ["Si", 0.8333, 0.8333, 0.1154], ["Si", 0.6667, 1.0, 0.1154], ["Si", 0.8333, 0.3333, 0.1154], ["Si", 0.0, 0.6667, 0.1154], ["Si", 0.0, 0.1667, 0.1154], ["C", 0.1667, 0.6667, 0.1298], ["C", 0.3333, 0.0, 0.1298], ["C", 0.1667, 0.1667, 0.1298], ["C", 0.3333, 0.5, 0.1298], ["C", 0.5, 0.8333, 0.1298], ["C", 0.5, 0.3333, 0.1298], ["C", 0.6667, 0.6667, 0.1298], ["C", 0.8333, 0.0, 0.1298], ["C", 0.6667, 0.1667, 0.1298], ["C", 0.8333, 0.5, 0.1298], ["C", 0.0, 0.8333, 0.1298], ["C", 0.0, 0.3333, 0.1298], ["Si", 0.1667, 0.6667, 0.1731], ["Si", 0.3333, 0.0, 0.1731], ["Si", 0.1667, 0.1667, 0.1731], ["Si", 0.3333, 0.5, 0.1731], ["Si", 0.5, 0.8333, 0.1731], ["Si", 0.5, 0.3333, 0.1731], ["Si", 0.6667, 0.6667, 0.1731], ["Si", 0.8333, 0.0, 0.1731], ["Si", 0.6667, 0.1667, 0.1731], ["Si", 0.8333, 0.5, 0.1731], ["Si", 0.0, 0.8333, 0.1731], ["Si", 0.0, 0.3333, 0.1731], ["C", 1.0, 0.5, 0.1873], ["C", 0.1667, 0.8333, 0.1873], ["C", 0.0, 0.0, 0.1873], ["C", 0.1667, 0.3333, 0.1873], ["C", 0.3333, 0.6667, 0.1873], ["C", 0.3333, 0.1667, 0.1873], ["C", 0.5, 0.5, 0.1873], ["C", 0.6667, 0.8333, 0.1873], ["C", 0.5, 1.0, 0.1873], ["C", 0.6667, 0.3333, 0.1873], ["C", 0.8333, 0.6667, 0.1873], ["C", 0.8333, 0.1667, 0.1873], ["Si", 1.0, 0.5, 0.2307], ["Si", 0.1667, 0.8333, 0.2307], ["Si", 0.0, 0.0, 0.2307], ["Si", 0.1667, 0.3333, 0.2307], ["Si", 0.3333, 0.6667, 0.2307], ["Si", 0.3333, 0.1667, 0.2307], ["Si", 0.5, 0.5, 0.2307], ["Si", 0.6667, 0.8333, 0.2307], ["Si", 0.5, 1.0, 0.2307], ["Si", 0.6667, 0.3333, 0.2307], ["Si", 0.8333, 0.6667, 0.2307], ["Si", 0.8333, 0.1667, 0.2307], ["C", 0.1667, 0.6667, 0.2452], ["C", 0.3333, 0.0, 0.2452], ["C", 0.1667, 0.1667, 0.2452], ["C", 0.3333, 0.5, 0.2452], ["C", 0.5, 0.8333, 0.2452], ["C", 0.5, 0.3333, 0.2452], ["C", 0.6667, 0.6667, 0.2452], ["C", 0.8333, 0.0, 0.2452], ["C", 0.6667, 0.1667, 0.2452], ["C", 0.8333, 0.5, 0.2452], ["C", 0.0, 0.8333, 0.2452], ["C", 0.0, 0.3333, 0.2452], ["H", 0.1667, 0.6667, 0.2697], ["H", 0.3333, 0.0, 0.2697], ["H", 0.1667, 0.1667, 0.2697], ["H", 0.3333, 0.5, 0.2697], ["H", 0.5, 0.8333, 0.2697], ["H", 0.5, 0.3333, 0.2697], ["H", 0.6667, 0.6667, 0.2697], ["H", 0.8333, 0.0, 0.2697], ["H", 0.6667, 0.1667, 0.2697], ["H", 0.8333, 0.5, 0.2697], ["H", 0.0, 0.8333, 0.2697], ["H", 0.0, 0.3333, 0.2697], ["O", 0.0055, 0.5029, 0.9634], ["Hf", 0.1784, 0.528, 0.9335], ["O", 0.3472, 0.2268, 0.8372], ["Hf", 0.9888, 0.1722, 0.9308], ["N", 0.6816, 0.2831, 0.7208], ["O", 0.5072, 0.4973, 0.9634], ["O", 0.3444, 0.196, 0.6667], ["Hf", 0.2152, 0.574, 0.7543], ["N", 0.4772, 0.0327, 0.8414], ["O", 0.6867, 0.8683, 0.8066], ["Ta", 0.3213, 0.8475, 0.6963], ["N", 0.426, 0.7663, 0.8476], ["O", 0.0504, 0.3401, 0.9013], ["N", 0.5957, 0.7458, 0.905], ["N", 0.6533, 0.3227, 0.8439], ["O", 0.8464, 0.1559, 0.7292], ["O", 0.8529, 0.9918, 0.9111], ["Hf", 0.8323, 0.4855, 0.9331], ["N", 0.4578, 0.502, 0.6676], ["Ta", 0.5087, 0.2059, 0.6967], ["Hf", 0.0951, 0.509, 0.8683], ["Hf", 0.0334, 0.7418, 0.7587], ["O", 0.645, 0.8108, 0.664], ["N", 0.6792, 0.348, 0.7811], ["O", 0.6598, 0.3269, 0.6647], ["Ta", 0.1754, 0.0703, 0.8087], ["N", 0.5755, 0.5828, 0.8492], ["Ta", 0.0203, 0.2404, 0.7594], ["Ta", 0.7236, 0.6933, 0.8163], ["O", 0.2901, 0.9669, 0.9016], ["Hf", 0.8736, 0.3478, 0.6965], ["Hf", 0.167, 0.9782, 0.9322], ["O", 0.4701, 0.8156, 0.7148], ["O", 0.3812, 0.0239, 0.7168], ["O", 0.5424, 0.9961, 0.8978], ["Ta", 0.4455, 0.6401, 0.876], ["Hf", 0.6356, 0.4715, 0.7484], ["O", 0.1246, 0.2119, 0.721], ["O", 0.0433, 0.5727, 0.7795], ["O", 0.8535, 0.1748, 0.962], ["O", 0.1868, 0.7252, 0.7278], ["N", 0.8454, 0.1818, 0.668], ["O", 0.2555, 0.4677, 0.8544], ["O", 0.342, 0.6745, 0.9629], ["O", 0.784, 0.1181, 0.8551], ["O", 0.6847, 0.349, 0.9628], ["Ta", 0.511, 0.6824, 0.6936], ["O", 0.9865, 0.4996, 0.6655], ["O", 0.1853, 0.8354, 0.6655], ["O", 0.6382, 0.6405, 0.7176], ["O", 0.0042, 0.999, 0.9607], ["O", 0.5989, 0.5777, 0.7824], ["Hf", 0.8798, 0.0658, 0.8218], ["O", 0.5036, 0.9853, 0.9627], ["O", 0.1784, 0.1672, 0.9102], ["N", 0.8686, 0.2091, 0.7887], ["O", 0.0833, 0.164, 0.8401], ["Ta", 0.6464, 0.4683, 0.8706], ["O", 0.4605, 0.3476, 0.8931], ["O", 0.7443, 0.5842, 0.9071], ["Hf", 0.8583, 0.4775, 0.8095], ["O", 0.9873, 0.8419, 0.9027], ["Ta", 0.3133, 0.3536, 0.6964], ["O", 0.0301, 0.4101, 0.73], ["O", 0.0271, 0.0837, 0.7832], ["O", 0.3273, 0.4762, 0.9087], ["O", 0.5302, 0.0486, 0.7819], ["Ta", 0.9946, 0.8041, 0.8596], ["O", 0.1397, 0.8992, 0.7876], ["O", 0.8606, 0.6632, 0.7888], ["O", 0.9551, 0.41, 0.838], ["O", 0.1533, 0.3063, 0.6654], ["O", 0.02, 0.5547, 0.9084], ["Hf", 0.7063, 0.1849, 0.7595], ["O", 0.8405, 0.5983, 0.7299], ["N", 0.1787, 0.3451, 0.959], ["O", 0.1668, 0.8411, 0.9626], ["O", 0.1839, 0.3956, 0.7762], ["O", 0.4842, 0.0136, 0.6664], ["O", 0.1795, 0.9584, 0.8459], ["O", 0.8339, 0.6737, 0.6645], ["Hf", 0.2509, 0.2854, 0.8688], ["O", 0.8375, 0.6656, 0.961], ["N", 0.8367, 0.6094, 0.8449], ["O", 0.1369, 0.7173, 0.8568], ["Hf", 0.782, 0.7939, 0.9271], ["O", 0.3663, 0.7245, 0.78], ["Ta", 0.8526, 0.7583, 0.7036], ["Hf", 0.5015, 0.1995, 0.8109], ["Hf", 0.9466, 0.0969, 0.6934], ["O", 0.334, 0.1713, 0.7832], ["O", 0.3326, 0.5214, 0.7183], ["Hf", 0.3648, 0.3481, 0.9364], ["O", 0.6643, 0.8296, 0.9623], ["O", 0.9908, 0.9791, 0.6643], ["O", 0.7262, 0.3218, 0.9004], ["O", 0.8141, 0.9073, 0.7129], ["O", 0.3224, 0.1585, 0.9612], ["O", 0.0329, 0.8598, 0.7218], ["N", 0.3176, 0.7094, 0.9023], ["Hf", 0.4988, 0.8715, 0.8074], ["Hf", 0.4998, 0.8425, 0.9319], ["N", 0.4536, 0.3272, 0.7206], ["Ta", 0.3359, 0.8712, 0.8699], ["Ta", 0.6506, 0.161, 0.8712], ["N", 0.9005, 0.8793, 0.8344], ["O", 0.3433, 0.6951, 0.6661]]}, "structure_after_r2scan": {"lattice_angstrom": [[9.228, 5.328, 0.0], [-9.228, 5.328, 0.0], [0.0, 0.0, 43.65]], "sites_fractional": [["Si", 0.9975, 0.5002, 0.6282], ["Si", 0.1671, 0.8331, 0.6281], ["Si", 0.9972, 0.9939, 0.627], ["Si", 0.1609, 0.329, 0.6277], ["Si", 0.3309, 0.6696, 0.6282], ["Si", 0.3319, 0.1703, 0.6284], ["Si", 0.4927, 0.5002, 0.6286], ["Si", 0.6628, 0.8311, 0.6265], ["Si", 0.4981, 0.0034, 0.6285], ["Si", 0.6645, 0.3332, 0.6272], ["Si", 0.8313, 0.6654, 0.6269], ["Si", 0.8334, 0.169, 0.6291], ["C", 0.1647, 0.6666, 0.6138], ["C", 0.3316, 0.0027, 0.6141], ["C", 0.164, 0.1641, 0.6135], ["C", 0.3273, 0.5, 0.6139], ["C", 0.4979, 0.8357, 0.6137], ["C", 0.498, 0.3355, 0.6139], ["C", 0.6632, 0.6644, 0.6135], ["C", 0.8313, 0.9993, 0.6141], ["C", 0.6655, 0.1666, 0.6138], ["C", 0.831, 0.4993, 0.6134], ["C", 0.9996, 0.8304, 0.6132], ["C", 0.9985, 0.3341, 0.6135], ["Si", 0.1663, 0.6663, 0.5704], ["Si", 0.333, 0.0008, 0.5705], ["Si", 0.1663, 0.166, 0.5702], ["Si", 0.3318, 0.5, 0.5704], ["Si", 0.4995, 0.8341, 0.5703], ["Si", 0.4996, 0.3339, 0.5704], ["Si", 0.6657, 0.6655, 0.5702], ["Si", 0.8328, 0.0002, 0.5704], ["Si", 0.6665, 0.1662, 0.5705], ["Si", 0.8329, 0.4997, 0.5702], ["Si", 0.0004, 0.8327, 0.57], ["Si", 0.9998, 0.3336, 0.5704], ["C", 0.1667, 0.5, 0.5558], ["C", 0.3333, 0.8333, 0.5558], ["C", 0.1667, 1.0, 0.5558], ["C", 0.3333, 0.3333, 0.5558], ["C", 0.5, 0.6667, 0.5558], ["C", 0.5, 0.1667, 0.5558], ["C", 0.6667, 0.5, 0.5558], ["C", 0.8333, 0.8333, 0.5558], ["C", 0.6667, 1.0, 0.5558], ["C", 0.8333, 0.3333, 0.5558], ["C", 0.0, 0.6667, 0.5558], ["C", 0.0, 0.1667, 0.5558], ["Si", 0.1667, 0.5, 0.5125], ["Si", 0.3333, 0.8333, 0.5125], ["Si", 0.1667, 1.0, 0.5125], ["Si", 0.3333, 0.3333, 0.5125], ["Si", 0.5, 0.6667, 0.5125], ["Si", 0.5, 0.1667, 0.5125], ["Si", 0.6667, 0.5, 0.5125], ["Si", 0.8333, 0.8333, 0.5125], ["Si", 0.6667, 1.0, 0.5125], ["Si", 0.8333, 0.3333, 0.5125], ["Si", 0.0, 0.6667, 0.5125], ["Si", 0.0, 0.1667, 0.5125], ["C", 0.1667, 0.6667, 0.498], ["C", 0.3333, 0.0, 0.498], ["C", 0.1667, 0.1667, 0.498], ["C", 0.3333, 0.5, 0.498], ["C", 0.5, 0.8333, 0.498], ["C", 0.5, 0.3333, 0.498], ["C", 0.6667, 0.6667, 0.498], ["C", 0.8333, 0.0, 0.498], ["C", 0.6667, 0.1667, 0.498], ["C", 0.8333, 0.5, 0.498], ["C", 0.0, 0.8333, 0.498], ["C", 0.0, 0.3333, 0.498], ["Si", 0.1667, 0.6667, 0.4548], ["Si", 0.3333, 0.0, 0.4548], ["Si", 0.1667, 0.1667, 0.4548], ["Si", 0.3333, 0.5, 0.4548], ["Si", 0.5, 0.8333, 0.4548], ["Si", 0.5, 0.3333, 0.4548], ["Si", 0.6667, 0.6667, 0.4548], ["Si", 0.8333, 0.0, 0.4548], ["Si", 0.6667, 0.1667, 0.4548], ["Si", 0.8333, 0.5, 0.4548], ["Si", 0.0, 0.8333, 0.4548], ["Si", 0.0, 0.3333, 0.4548], ["C", 1.0, 0.5, 0.4405], ["C", 0.1667, 0.8333, 0.4405], ["C", 0.0, 0.0, 0.4405], ["C", 0.1667, 0.3333, 0.4405], ["C", 0.3333, 0.6667, 0.4405], ["C", 0.3333, 0.1667, 0.4405], ["C", 0.5, 0.5, 0.4405], ["C", 0.6667, 0.8333, 0.4405], ["C", 0.5, 1.0, 0.4405], ["C", 0.6667, 0.3333, 0.4405], ["C", 0.8333, 0.6667, 0.4405], ["C", 0.8333, 0.1667, 0.4405], ["Si", 1.0, 0.5, 0.3971], ["Si", 0.1667, 0.8333, 0.3971], ["Si", 0.0, 0.0, 0.3971], ["Si", 0.1667, 0.3333, 0.3971], ["Si", 0.3333, 0.6667, 0.3971], ["Si", 0.3333, 0.1667, 0.3971], ["Si", 0.5, 0.5, 0.3971], ["Si", 0.6667, 0.8333, 0.3971], ["Si", 0.5, 1.0, 0.3971], ["Si", 0.6667, 0.3333, 0.3971], ["Si", 0.8333, 0.6667, 0.3971], ["Si", 0.8333, 0.1667, 0.3971], ["C", 0.1667, 0.6667, 0.3826], ["C", 0.3333, 0.0, 0.3826], ["C", 0.1667, 0.1667, 0.3826], ["C", 0.3333, 0.5, 0.3826], ["C", 0.5, 0.8333, 0.3826], ["C", 0.5, 0.3333, 0.3826], ["C", 0.6667, 0.6667, 0.3826], ["C", 0.8333, 0.0, 0.3826], ["C", 0.6667, 0.1667, 0.3826], ["C", 0.8333, 0.5, 0.3826], ["C", 0.0, 0.8333, 0.3826], ["C", 0.0, 0.3333, 0.3826], ["H", 0.1667, 0.6667, 0.3581], ["H", 0.3333, 0.0, 0.3581], ["H", 0.1667, 0.1667, 0.3581], ["H", 0.3333, 0.5, 0.3581], ["H", 0.5, 0.8333, 0.3581], ["H", 0.5, 0.3333, 0.3581], ["H", 0.6667, 0.6667, 0.3581], ["H", 0.8333, 0.0, 0.3581], ["H", 0.6667, 0.1667, 0.3581], ["H", 0.8333, 0.5, 0.3581], ["H", 0.0, 0.8333, 0.3581], ["H", 0.0, 0.3333, 0.3581], ["Si", 0.0016, 0.4993, 0.0015], ["Si", 0.168, 0.833, 0.0002], ["Si", 0.0014, 0.9995, 0.9996], ["Si", 0.1697, 0.3354, 0.9988], ["Si", 0.3372, 0.6681, 0.0013], ["Si", 0.3333, 0.1636, 1.0], ["Si", 0.5035, 0.5004, 0.0007], ["Si", 0.6676, 0.8331, 0.0002], ["Si", 0.5027, 0.9989, 0.9993], ["Si", 0.6699, 0.3335, 0.9996], ["Si", 0.8357, 0.6663, 0.9993], ["Si", 0.8367, 0.1683, 0.9992], ["C", 0.169, 0.6672, 0.0144], ["C", 0.3356, 0.9994, 0.014], ["C", 0.1677, 0.1667, 0.0137], ["C", 0.3361, 0.5006, 0.0145], ["C", 0.5027, 0.8335, 0.0149], ["C", 0.5009, 0.3312, 0.0139], ["C", 0.6698, 0.6673, 0.014], ["C", 0.835, 0.0, 0.0137], ["C", 0.6689, 0.1666, 0.0136], ["C", 0.8353, 0.5009, 0.0146], ["C", 0.0009, 0.8332, 0.014], ["C", 0.0027, 0.3336, 0.0145], ["Si", 0.167, 0.6669, 0.0578], ["Si", 0.3339, 0.0001, 0.0574], ["Si", 0.1666, 0.1667, 0.0573], ["Si", 0.3335, 0.4998, 0.0576], ["Si", 0.5006, 0.8333, 0.0578], ["Si", 0.4999, 0.3324, 0.0574], ["Si", 0.6673, 0.6669, 0.0575], ["Si", 0.8336, 0.0, 0.0573], ["Si", 0.6671, 0.1666, 0.0571], ["Si", 0.8335, 0.5002, 0.0577], ["Si", 0.9998, 0.8332, 0.0574], ["Si", 0.0005, 0.3331, 0.0576], ["C", 0.1667, 0.5, 0.072], ["C", 0.3333, 0.8333, 0.072], ["C", 0.1667, 1.0, 0.072], ["C", 0.3333, 0.3333, 0.072], ["C", 0.5, 0.6667, 0.072], ["C", 0.5, 0.1667, 0.072], ["C", 0.6667, 0.5, 0.072], ["C", 0.8333, 0.8333, 0.072], ["C", 0.6667, 1.0, 0.072], ["C", 0.8333, 0.3333, 0.072], ["C", 0.0, 0.6667, 0.072], ["C", 0.0, 0.1667, 0.072], ["Si", 0.1667, 0.5, 0.1154], ["Si", 0.3333, 0.8333, 0.1154], ["Si", 0.1667, 1.0, 0.1154], ["Si", 0.3333, 0.3333, 0.1154], ["Si", 0.5, 0.6667, 0.1154], ["Si", 0.5, 0.1667, 0.1154], ["Si", 0.6667, 0.5, 0.1154], ["Si", 0.8333, 0.8333, 0.1154], ["Si", 0.6667, 1.0, 0.1154], ["Si", 0.8333, 0.3333, 0.1154], ["Si", 0.0, 0.6667, 0.1154], ["Si", 0.0, 0.1667, 0.1154], ["C", 0.1667, 0.6667, 0.1298], ["C", 0.3333, 0.0, 0.1298], ["C", 0.1667, 0.1667, 0.1298], ["C", 0.3333, 0.5, 0.1298], ["C", 0.5, 0.8333, 0.1298], ["C", 0.5, 0.3333, 0.1298], ["C", 0.6667, 0.6667, 0.1298], ["C", 0.8333, 0.0, 0.1298], ["C", 0.6667, 0.1667, 0.1298], ["C", 0.8333, 0.5, 0.1298], ["C", 0.0, 0.8333, 0.1298], ["C", 0.0, 0.3333, 0.1298], ["Si", 0.1667, 0.6667, 0.1731], ["Si", 0.3333, 0.0, 0.1731], ["Si", 0.1667, 0.1667, 0.1731], ["Si", 0.3333, 0.5, 0.1731], ["Si", 0.5, 0.8333, 0.1731], ["Si", 0.5, 0.3333, 0.1731], ["Si", 0.6667, 0.6667, 0.1731], ["Si", 0.8333, 0.0, 0.1731], ["Si", 0.6667, 0.1667, 0.1731], ["Si", 0.8333, 0.5, 0.1731], ["Si", 0.0, 0.8333, 0.1731], ["Si", 0.0, 0.3333, 0.1731], ["C", 1.0, 0.5, 0.1873], ["C", 0.1667, 0.8333, 0.1873], ["C", 0.0, 0.0, 0.1873], ["C", 0.1667, 0.3333, 0.1873], ["C", 0.3333, 0.6667, 0.1873], ["C", 0.3333, 0.1667, 0.1873], ["C", 0.5, 0.5, 0.1873], ["C", 0.6667, 0.8333, 0.1873], ["C", 0.5, 1.0, 0.1873], ["C", 0.6667, 0.3333, 0.1873], ["C", 0.8333, 0.6667, 0.1873], ["C", 0.8333, 0.1667, 0.1873], ["Si", 1.0, 0.5, 0.2307], ["Si", 0.1667, 0.8333, 0.2307], ["Si", 0.0, 0.0, 0.2307], ["Si", 0.1667, 0.3333, 0.2307], ["Si", 0.3333, 0.6667, 0.2307], ["Si", 0.3333, 0.1667, 0.2307], ["Si", 0.5, 0.5, 0.2307], ["Si", 0.6667, 0.8333, 0.2307], ["Si", 0.5, 1.0, 0.2307], ["Si", 0.6667, 0.3333, 0.2307], ["Si", 0.8333, 0.6667, 0.2307], ["Si", 0.8333, 0.1667, 0.2307], ["C", 0.1667, 0.6667, 0.2452], ["C", 0.3333, 0.0, 0.2452], ["C", 0.1667, 0.1667, 0.2452], ["C", 0.3333, 0.5, 0.2452], ["C", 0.5, 0.8333, 0.2452], ["C", 0.5, 0.3333, 0.2452], ["C", 0.6667, 0.6667, 0.2452], ["C", 0.8333, 0.0, 0.2452], ["C", 0.6667, 0.1667, 0.2452], ["C", 0.8333, 0.5, 0.2452], ["C", 0.0, 0.8333, 0.2452], ["C", 0.0, 0.3333, 0.2452], ["H", 0.1667, 0.6667, 0.2697], ["H", 0.3333, 0.0, 0.2697], ["H", 0.1667, 0.1667, 0.2697], ["H", 0.3333, 0.5, 0.2697], ["H", 0.5, 0.8333, 0.2697], ["H", 0.5, 0.3333, 0.2697], ["H", 0.6667, 0.6667, 0.2697], ["H", 0.8333, 0.0, 0.2697], ["H", 0.6667, 0.1667, 0.2697], ["H", 0.8333, 0.5, 0.2697], ["H", 0.0, 0.8333, 0.2697], ["H", 0.0, 0.3333, 0.2697], ["O", 0.0041, 0.5022, 0.9635], ["Hf", 0.1757, 0.5282, 0.9337], ["O", 0.3434, 0.2176, 0.8366], ["Hf", 0.9881, 0.1698, 0.9313], ["N", 0.6819, 0.2737, 0.7211], ["O", 0.5041, 0.4939, 0.9632], ["O", 0.3446, 0.1944, 0.6668], ["Hf", 0.2166, 0.5678, 0.7538], ["N", 0.4752, 0.0279, 0.8414], ["O", 0.6849, 0.8577, 0.8071], ["Ta", 0.3211, 0.8437, 0.6962], ["N", 0.4183, 0.7591, 0.8484], ["O", 0.0474, 0.3372, 0.9018], ["N", 0.5929, 0.7443, 0.905], ["N", 0.6494, 0.3159, 0.8433], ["O", 0.8513, 0.1524, 0.7294], ["O", 0.8525, 0.9894, 0.9114], ["Hf", 0.831, 0.4848, 0.9333], ["N", 0.4596, 0.5008, 0.6677], ["Ta", 0.5119, 0.2011, 0.6967], ["Hf", 0.0937, 0.5017, 0.8684], ["Hf", 0.032, 0.7329, 0.7587], ["O", 0.6457, 0.808, 0.6641], ["N", 0.6801, 0.3387, 0.7808], ["O", 0.6616, 0.3257, 0.6648], ["Ta", 0.1708, 0.0572, 0.8095], ["N", 0.5757, 0.5792, 0.8496], ["Ta", 0.0234, 0.2337, 0.7595], ["Ta", 0.7197, 0.6838, 0.8162], ["O", 0.2905, 0.9639, 0.9027], ["Hf", 0.875, 0.3472, 0.6962], ["Hf", 0.1635, 0.9748, 0.9326], ["O", 0.4696, 0.8111, 0.7151], ["O", 0.3809, 0.0198, 0.7169], ["O", 0.5408, 0.9928, 0.8973], ["Ta", 0.4434, 0.6336, 0.8761], ["Hf", 0.6387, 0.4665, 0.7484], ["O", 0.1294, 0.2071, 0.721], ["O", 0.0433, 0.5643, 0.7793], ["O", 0.8526, 0.1733, 0.962], ["O", 0.1876, 0.7208, 0.7278], ["N", 0.8466, 0.1802, 0.6683], ["O", 0.2538, 0.4589, 0.8545], ["O", 0.339, 0.672, 0.963], ["O", 0.7792, 0.1083, 0.8543], ["O", 0.6838, 0.3469, 0.9625], ["Ta", 0.5127, 0.6799, 0.6937], ["O", 0.9887, 0.4982, 0.6654], ["O", 0.1846, 0.8332, 0.6657], ["O", 0.6404, 0.6397, 0.718], ["O", 0.0036, 0.9982, 0.961], ["O", 0.5947, 0.5658, 0.783], ["Hf", 0.878, 0.0566, 0.8217], ["O", 0.5015, 0.9835, 0.9625], ["O", 0.1769, 0.1643, 0.9104], ["N", 0.8714, 0.2031, 0.789], ["O", 0.0798, 0.1528, 0.8405], ["Ta", 0.6465, 0.4602, 0.8709], ["O", 0.4572, 0.3452, 0.8925], ["O", 0.7434, 0.5821, 0.9068], ["Hf", 0.8587, 0.4694, 0.8091], ["O", 0.9843, 0.8372, 0.903], ["Ta", 0.3154, 0.349, 0.6959], ["O", 0.0316, 0.4062, 0.7297], ["O", 0.0282, 0.0776, 0.7834], ["O", 0.3265, 0.4769, 0.9093], ["O", 0.5343, 0.0395, 0.7825], ["Ta", 0.9906, 0.7926, 0.8602], ["O", 0.1335, 0.884, 0.7893], ["O", 0.8556, 0.6511, 0.7879], ["O", 0.9527, 0.4025, 0.8386], ["O", 0.1537, 0.3034, 0.6654], ["O", 0.0161, 0.5507, 0.908], ["Hf", 0.7078, 0.1764, 0.7599], ["O", 0.8412, 0.5911, 0.729], ["N", 0.1772, 0.343, 0.959], ["O", 0.1647, 0.8389, 0.9628], ["O", 0.1869, 0.3905, 0.7758], ["O", 0.4854, 0.0105, 0.6665], ["O", 0.1794, 0.9495, 0.8473], ["O", 0.8342, 0.6701, 0.6645], ["Hf", 0.2486, 0.2763, 0.8683], ["O", 0.8357, 0.6636, 0.9611], ["N", 0.8334, 0.5997, 0.8448], ["O", 0.1322, 0.709, 0.857], ["Hf", 0.7776, 0.7911, 0.9272], ["O", 0.364, 0.7172, 0.7808], ["Ta", 0.854, 0.7559, 0.7034], ["Hf", 0.4993, 0.1916, 0.81], ["Hf", 0.9492, 0.096, 0.6934], ["O", 0.3281, 0.1541, 0.7832], ["O", 0.3349, 0.5167, 0.7181], ["Hf", 0.3615, 0.3456, 0.9364], ["O", 0.6621, 0.8287, 0.9621], ["O", 0.9907, 0.9766, 0.6644], ["O", 0.722, 0.3224, 0.8993], ["O", 0.8163, 0.9052, 0.7127], ["O", 0.3206, 0.1572, 0.9613], ["O", 0.0318, 0.8553, 0.7229], ["N", 0.3139, 0.7076, 0.9025], ["Hf", 0.4967, 0.8613, 0.8082], ["Hf", 0.4953, 0.8397, 0.9318], ["N", 0.4599, 0.3267, 0.7198], ["Ta", 0.3304, 0.869, 0.8699], ["Ta", 0.6485, 0.1555, 0.8706], ["N", 0.9025, 0.8705, 0.8337], ["O", 0.3438, 0.6927, 0.6663]]}, "definitions": "The barrier for holes is the channel's valence edge less the insulator's, and that for electrons is the insulator's conduction edge less the channel's. By our own rule, the glass's valence edge passes over one filled level for every 20 anions, which in oxides usually puts it 0.2 to 0.7 eV under the highest, and with nitrogen can put it further. Its conduction edge passes over up to as many empty levels that are spread over fewer than ten atoms.", "run_times": ["r²SCAN and HSE06 on the channel's crystal (8 atoms): 8 s on 16 vCPUs (Intel Xeon).", "melt, quench and vibrations of the glass with PET-MAD, 6 runs (105 atoms): 823 to 2,530 s each on 4 vCPUs (AMD EPYC, Intel Xeon).", "r²SCAN relaxation of the glass in the DFT code, 6 runs (105 atoms): 211 to 1,931 s each on 16 vCPUs (AMD EPYC, Intel Xeon).", "levels of the glass in the DFT code, once with HSE06 and twice with dielectric-dependent PBE0, 6 runs (105 atoms): 334 to 1,585 s each on 16 vCPUs (AMD EPYC, Intel Xeon).", "melt and quench of the insulator on the channel with PET-MAD, 10 runs (275 atoms): 634 to 3,030 s each on 16 vCPUs (AMD EPYC, Intel Xeon).", "r²SCAN relaxation of the stack in the DFT code, 10 runs (371 atoms): 247 to 901 s each on 16 vCPUs (AMD EPYC, Intel Xeon)."]}